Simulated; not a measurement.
{"material": "amorphous Sc₀.₇B₀.₃O₁.₅ on 4H-SiC", "family": "amorphous insulators on GaN and silicon carbide", "design": {"channel": "4H-SiC", "host": "Sc", "guest": "B", "share": 0.3, "nitrogen": 0}, "what": "one periodic stack of amorphous Sc₀.₇B₀.₃O₁.₅ and 4H-SiC(0001), with two interfaces", "formula": "Sc28B12C120H24O72Si120", "method": "Quenched from the melt with the learned potential PET-MAD, and partly relaxed in r²SCAN with the channel's inner planes held. The barriers use this stack's line-up, HSE06 edges for the channel, and dielectric-dependent PBE0 edges for the vibrating glass. The channel is two mirrored halves, whose backs are capped with hydrogen and face each other across a gap.", "check_against_measurements": {"summary": "Barriers for holes were compared with 18 photoemission values from three groups, mostly of simple oxides on GaN. A change of insulator within one group's values was 0.63 eV off, against 1.03 eV for predicting no change, but among the metal oxides alone it was hardly better than predicting no change. Barriers for electrons failed the same check (1.6 eV off, no better than no change), and oxynitrides, the interface's own dipole and the other properties are unchecked.", "properties": {"barrier for holes": {"bar": "missed, with an error in a change of 0.63 eV, where 0.5 was allowed and predicting no change gives 1.03", "least_change_taken_as_resolved": "0.65 eV"}}, "failed": {"barrier for electrons": "an error in a change of 1.63 eV, against a bar of 0.50 and 1.60 for predicting no change"}}, "known_limit": "Against 12 measured cases on GaN and SiC, ten of this method's conduction edges were within about 0.8 eV, as often high as low. MgO's was about 3 eV too low, and that of an oxide of Al and Ti 1.5 eV too high. So a change in the barrier for electrons between insulators was no better than predicting none.", "caveats": ["By our own rule, a cell is partly crystallised if its cations' strongest Bragg peak is over half a perfect crystal's. Glassy ones have 0.15 to 0.4 of it, and some lie between.", "The hybrid's gaps of these glasses can miss those of real films by about 2 eV either way. Silica's is 9.9 eV against a measured 8.9 (Afanas'ev and Stesmans, 2000), and MgO's barriers on GaN are 2.3 eV for holes and 0.1 for electrons, against a measured 1.2 and 2.8 (Supardan and colleagues, 2019)."], "quench_ps": 13.8, "partly_crystallised": false, "strongest_bragg_peak_of_the_cations": 0.153, "barriers_ev": {"electrons": 0.708, "holes": 2.861}, "r2scan_gap_at_one_k_point_ev": 2.352, "largest_force_left_ev_angstrom": 0.068, "structure_from_learned_potential": {"lattice_angstrom": [[9.228, 5.328, 0.0], [-9.228, 5.328, 0.0], [0.0, 0.0, 48.028]], "sites_fractional": [["Si", 0.9985, 0.5037, 0.5705], ["Si", 0.1675, 0.8363, 0.567], ["Si", 0.0032, 0.0031, 0.5703], ["Si", 0.163, 0.3361, 0.5714], ["Si", 0.3309, 0.673, 0.5698], ["Si", 0.3333, 0.1732, 0.5714], ["Si", 0.5009, 0.5063, 0.5708], ["Si", 0.6701, 0.8409, 0.5721], ["Si", 0.4918, 0.9972, 0.572], ["Si", 0.6647, 0.3358, 0.5715], ["Si", 0.8363, 0.6683, 0.5692], ["Si", 0.8335, 0.168, 0.5711], ["C", 0.1649, 0.6672, 0.5559], ["C", 0.3338, 0.0063, 0.5571], ["C", 0.1676, 0.1726, 0.5575], ["C", 0.3315, 0.504, 0.5586], ["C", 0.5009, 0.8364, 0.5581], ["C", 0.4996, 0.3384, 0.5577], ["C", 0.6684, 0.6721, 0.5582], ["C", 0.8348, 0.0029, 0.5577], ["C", 0.6627, 0.1651, 0.5593], ["C", 0.832, 0.4999, 0.5571], ["C", 0.0006, 0.8358, 0.5563], ["C", 0.9983, 0.3362, 0.5578], ["Si", 0.1661, 0.666, 0.5174], ["Si", 0.3342, 0.002, 0.518], ["Si", 0.167, 0.168, 0.5184], ["Si", 0.3328, 0.5004, 0.5186], ["Si", 0.5006, 0.8342, 0.5185], ["Si", 0.4999, 0.3342, 0.5185], ["Si", 0.6668, 0.6677, 0.5185], ["Si", 0.8333, 0.0004, 0.5184], ["Si", 0.6654, 0.1659, 0.519], ["Si", 0.8329, 0.4995, 0.5181], ["Si", 0.9999, 0.8338, 0.5175], ["Si", 0.9997, 0.3336, 0.5184], ["C", 0.1667, 0.5, 0.5052], ["C", 0.3333, 0.8333, 0.5052], ["C", 0.1667, 1.0, 0.5052], ["C", 0.3333, 0.3333, 0.5052], ["C", 0.5, 0.6667, 0.5052], ["C", 0.5, 0.1667, 0.5052], ["C", 0.6667, 0.5, 0.5052], ["C", 0.8333, 0.8333, 0.5052], ["C", 0.6667, 1.0, 0.5052], ["C", 0.8333, 0.3333, 0.5052], ["C", 0.0, 0.6667, 0.5052], ["C", 0.0, 0.1667, 0.5052], ["Si", 0.1667, 0.5, 0.4657], ["Si", 0.3333, 0.8333, 0.4657], ["Si", 0.1667, 1.0, 0.4657], ["Si", 0.3333, 0.3333, 0.4657], ["Si", 0.5, 0.6667, 0.4657], ["Si", 0.5, 0.1667, 0.4657], ["Si", 0.6667, 0.5, 0.4657], ["Si", 0.8333, 0.8333, 0.4657], ["Si", 0.6667, 1.0, 0.4657], ["Si", 0.8333, 0.3333, 0.4657], ["Si", 0.0, 0.6667, 0.4657], ["Si", 0.0, 0.1667, 0.4657], ["C", 0.1667, 0.6667, 0.4526], ["C", 0.3333, 0.0, 0.4526], ["C", 0.1667, 0.1667, 0.4526], ["C", 0.3333, 0.5, 0.4526], ["C", 0.5, 0.8333, 0.4526], ["C", 0.5, 0.3333, 0.4526], ["C", 0.6667, 0.6667, 0.4526], ["C", 0.8333, 0.0, 0.4526], ["C", 0.6667, 0.1667, 0.4526], ["C", 0.8333, 0.5, 0.4526], ["C", 0.0, 0.8333, 0.4526], ["C", 0.0, 0.3333, 0.4526], ["Si", 0.1667, 0.6667, 0.4133], ["Si", 0.3333, 0.0, 0.4133], ["Si", 0.1667, 0.1667, 0.4133], ["Si", 0.3333, 0.5, 0.4133], ["Si", 0.5, 0.8333, 0.4133], ["Si", 0.5, 0.3333, 0.4133], ["Si", 0.6667, 0.6667, 0.4133], ["Si", 0.8333, 0.0, 0.4133], ["Si", 0.6667, 0.1667, 0.4133], ["Si", 0.8333, 0.5, 0.4133], ["Si", 0.0, 0.8333, 0.4133], ["Si", 0.0, 0.3333, 0.4133], ["C", 1.0, 0.5, 0.4003], ["C", 0.1667, 0.8333, 0.4003], ["C", 0.0, 0.0, 0.4003], ["C", 0.1667, 0.3333, 0.4003], ["C", 0.3333, 0.6667, 0.4003], ["C", 0.3333, 0.1667, 0.4003], ["C", 0.5, 0.5, 0.4003], ["C", 0.6667, 0.8333, 0.4003], ["C", 0.5, 1.0, 0.4003], ["C", 0.6667, 0.3333, 0.4003], ["C", 0.8333, 0.6667, 0.4003], ["C", 0.8333, 0.1667, 0.4003], ["Si", 1.0, 0.5, 0.3609], ["Si", 0.1667, 0.8333, 0.3609], ["Si", 0.0, 0.0, 0.3609], ["Si", 0.1667, 0.3333, 0.3609], ["Si", 0.3333, 0.6667, 0.3609], ["Si", 0.3333, 0.1667, 0.3609], ["Si", 0.5, 0.5, 0.3609], ["Si", 0.6667, 0.8333, 0.3609], ["Si", 0.5, 1.0, 0.3609], ["Si", 0.6667, 0.3333, 0.3609], ["Si", 0.8333, 0.6667, 0.3609], ["Si", 0.8333, 0.1667, 0.3609], ["C", 0.1667, 0.6667, 0.3478], ["C", 0.3333, 0.0, 0.3478], ["C", 0.1667, 0.1667, 0.3478], ["C", 0.3333, 0.5, 0.3478], ["C", 0.5, 0.8333, 0.3478], ["C", 0.5, 0.3333, 0.3478], ["C", 0.6667, 0.6667, 0.3478], ["C", 0.8333, 0.0, 0.3478], ["C", 0.6667, 0.1667, 0.3478], ["C", 0.8333, 0.5, 0.3478], ["C", 0.0, 0.8333, 0.3478], ["C", 0.0, 0.3333, 0.3478], ["H", 0.1667, 0.6667, 0.3255], ["H", 0.3333, 0.0, 0.3255], ["H", 0.1667, 0.1667, 0.3255], ["H", 0.3333, 0.5, 0.3255], ["H", 0.5, 0.8333, 0.3255], ["H", 0.5, 0.3333, 0.3255], ["H", 0.6667, 0.6667, 0.3255], ["H", 0.8333, 0.0, 0.3255], ["H", 0.6667, 0.1667, 0.3255], ["H", 0.8333, 0.5, 0.3255], ["H", 0.0, 0.8333, 0.3255], ["H", 0.0, 0.3333, 0.3255], ["Si", 0.0038, 0.5021, 0.9991], ["Si", 0.1706, 0.8364, 0.9982], ["Si", 0.0002, 0.9989, 0.9992], ["Si", 0.1688, 0.3342, 0.0001], ["Si", 0.3386, 0.6725, 0.9998], ["Si", 0.3357, 0.1691, 0.9999], ["Si", 0.5018, 0.5029, 0.9998], ["Si", 0.6636, 0.8351, 0.0009], ["Si", 0.5034, 0.9982, 0.0018], ["Si", 0.6669, 0.3327, 0.9999], ["Si", 0.8328, 0.6682, 0.9998], ["Si", 0.8375, 0.1689, 0.9978], ["C", 0.1697, 0.6697, 0.012], ["C", 0.3363, 0.0024, 0.0127], ["C", 0.168, 0.1664, 0.013], ["C", 0.3347, 0.5026, 0.0126], ["C", 0.5011, 0.8342, 0.0151], ["C", 0.501, 0.3353, 0.0129], ["C", 0.6678, 0.6695, 0.013], ["C", 0.8335, 0.0004, 0.0125], ["C", 0.6696, 0.1672, 0.0125], ["C", 0.8347, 0.5014, 0.0127], ["C", 0.0021, 0.8331, 0.012], ["C", 0.002, 0.335, 0.0126], ["Si", 0.1671, 0.6672, 0.0518], ["Si", 0.3335, 0.0003, 0.0523], ["Si", 0.1668, 0.1665, 0.0522], ["Si", 0.3333, 0.5005, 0.0521], ["Si", 0.5001, 0.8334, 0.0533], ["Si", 0.5, 0.3336, 0.0523], ["Si", 0.6669, 0.6672, 0.0524], ["Si", 0.8334, 0.0004, 0.052], ["Si", 0.6677, 0.1669, 0.0521], ["Si", 0.8337, 0.5003, 0.0521], ["Si", 0.0005, 0.8331, 0.0518], ["Si", 0.0001, 0.3335, 0.052], ["C", 0.1667, 0.5, 0.0654], ["C", 0.3333, 0.8333, 0.0654], ["C", 0.1667, 1.0, 0.0654], ["C", 0.3333, 0.3333, 0.0654], ["C", 0.5, 0.6667, 0.0654], ["C", 0.5, 0.1667, 0.0654], ["C", 0.6667, 0.5, 0.0654], ["C", 0.8333, 0.8333, 0.0654], ["C", 0.6667, 1.0, 0.0654], ["C", 0.8333, 0.3333, 0.0654], ["C", 0.0, 0.6667, 0.0654], ["C", 0.0, 0.1667, 0.0654], ["Si", 0.1667, 0.5, 0.1048], ["Si", 0.3333, 0.8333, 0.1048], ["Si", 0.1667, 1.0, 0.1048], ["Si", 0.3333, 0.3333, 0.1048], ["Si", 0.5, 0.6667, 0.1048], ["Si", 0.5, 0.1667, 0.1048], ["Si", 0.6667, 0.5, 0.1048], ["Si", 0.8333, 0.8333, 0.1048], ["Si", 0.6667, 1.0, 0.1048], ["Si", 0.8333, 0.3333, 0.1048], ["Si", 0.0, 0.6667, 0.1048], ["Si", 0.0, 0.1667, 0.1048], ["C", 0.1667, 0.6667, 0.118], ["C", 0.3333, 0.0, 0.118], ["C", 0.1667, 0.1667, 0.118], ["C", 0.3333, 0.5, 0.118], ["C", 0.5, 0.8333, 0.118], ["C", 0.5, 0.3333, 0.118], ["C", 0.6667, 0.6667, 0.118], ["C", 0.8333, 0.0, 0.118], ["C", 0.6667, 0.1667, 0.118], ["C", 0.8333, 0.5, 0.118], ["C", 0.0, 0.8333, 0.118], ["C", 0.0, 0.3333, 0.118], ["Si", 0.1667, 0.6667, 0.1573], ["Si", 0.3333, 0.0, 0.1573], ["Si", 0.1667, 0.1667, 0.1573], ["Si", 0.3333, 0.5, 0.1573], ["Si", 0.5, 0.8333, 0.1573], ["Si", 0.5, 0.3333, 0.1573], ["Si", 0.6667, 0.6667, 0.1573], ["Si", 0.8333, 0.0, 0.1573], ["Si", 0.6667, 0.1667, 0.1573], ["Si", 0.8333, 0.5, 0.1573], ["Si", 0.0, 0.8333, 0.1573], ["Si", 0.0, 0.3333, 0.1573], ["C", 1.0, 0.5, 0.1703], ["C", 0.1667, 0.8333, 0.1703], ["C", 0.0, 0.0, 0.1703], ["C", 0.1667, 0.3333, 0.1703], ["C", 0.3333, 0.6667, 0.1703], ["C", 0.3333, 0.1667, 0.1703], ["C", 0.5, 0.5, 0.1703], ["C", 0.6667, 0.8333, 0.1703], ["C", 0.5, 1.0, 0.1703], ["C", 0.6667, 0.3333, 0.1703], ["C", 0.8333, 0.6667, 0.1703], ["C", 0.8333, 0.1667, 0.1703], ["Si", 1.0, 0.5, 0.2097], ["Si", 0.1667, 0.8333, 0.2097], ["Si", 0.0, 0.0, 0.2097], ["Si", 0.1667, 0.3333, 0.2097], ["Si", 0.3333, 0.6667, 0.2097], ["Si", 0.3333, 0.1667, 0.2097], ["Si", 0.5, 0.5, 0.2097], ["Si", 0.6667, 0.8333, 0.2097], ["Si", 0.5, 1.0, 0.2097], ["Si", 0.6667, 0.3333, 0.2097], ["Si", 0.8333, 0.6667, 0.2097], ["Si", 0.8333, 0.1667, 0.2097], ["C", 0.1667, 0.6667, 0.2228], ["C", 0.3333, 0.0, 0.2228], ["C", 0.1667, 0.1667, 0.2228], ["C", 0.3333, 0.5, 0.2228], ["C", 0.5, 0.8333, 0.2228], ["C", 0.5, 0.3333, 0.2228], ["C", 0.6667, 0.6667, 0.2228], ["C", 0.8333, 0.0, 0.2228], ["C", 0.6667, 0.1667, 0.2228], ["C", 0.8333, 0.5, 0.2228], ["C", 0.0, 0.8333, 0.2228], ["C", 0.0, 0.3333, 0.2228], ["H", 0.1667, 0.6667, 0.2451], ["H", 0.3333, 0.0, 0.2451], ["H", 0.1667, 0.1667, 0.2451], ["H", 0.3333, 0.5, 0.2451], ["H", 0.5, 0.8333, 0.2451], ["H", 0.5, 0.3333, 0.2451], ["H", 0.6667, 0.6667, 0.2451], ["H", 0.8333, 0.0, 0.2451], ["H", 0.6667, 0.1667, 0.2451], ["H", 0.8333, 0.5, 0.2451], ["H", 0.0, 0.8333, 0.2451], ["H", 0.0, 0.3333, 0.2451], ["O", 0.9108, 0.392, 0.7073], ["O", 0.9392, 0.5546, 0.7513], ["B", 0.1137, 0.56, 0.6724], ["Sc", 0.392, 0.9959, 0.6653], ["O", 0.3649, 0.374, 0.7654], ["B", 0.0685, 0.9143, 0.7802], ["O", 0.5025, 0.5078, 0.9658], ["Sc", 0.8157, 0.8299, 0.7398], ["O", 0.4994, 0.2858, 0.9124], ["O", 0.3624, 0.1833, 0.7253], ["O", 0.7916, 0.2336, 0.6532], ["Sc", 0.3314, 0.2608, 0.686], ["O", 0.4131, 0.0227, 0.7538], ["O", 0.6561, 0.3385, 0.6049], ["O", 0.9583, 0.1031, 0.6519], ["O", 0.852, 0.1718, 0.9643], ["O", 0.0195, 0.0055, 0.6034], ["O", 0.3348, 0.1855, 0.6055], ["O", 0.9273, 0.8234, 0.7724], ["Sc", 0.4272, 0.9228, 0.8692], ["O", 0.7415, 0.9835, 0.7419], ["O", 0.5991, 0.9365, 0.8825], ["O", 0.6498, 0.5439, 0.806], ["O", 0.9988, 0.5113, 0.6049], ["O", 0.4946, 0.5038, 0.9128], ["B", 0.5577, 0.8037, 0.6751], ["O", 0.7219, 0.5215, 0.9146], ["B", 0.3443, 0.6259, 0.84], ["Sc", 0.9699, 0.3491, 0.6315], ["Sc", 0.9685, 0.9545, 0.6788], ["O", 0.7042, 0.8332, 0.9128], ["O", 0.3272, 0.7195, 0.853], ["O", 0.4203, 0.0344, 0.8345], ["B", 0.4958, 0.8294, 0.9561], ["O", 0.5013, 0.5196, 0.6052], ["O", 0.2129, 0.3322, 0.709], ["O", 0.1421, 0.8695, 0.797], ["Sc", 0.6797, 0.6169, 0.6893], ["Sc", 0.8276, 0.3324, 0.7447], ["O", 0.6291, 0.8255, 0.9664], ["O", 0.7089, 0.8341, 0.667], ["Sc", 0.9583, 0.5966, 0.7113], ["Sc", 0.5531, 0.9621, 0.7221], ["O", 0.6565, 0.5395, 0.6512], ["B", 0.8857, 0.0927, 0.7384], ["B", 0.6054, 0.8735, 0.9073], ["O", 0.8896, 0.7721, 0.7065], ["O", 0.3221, 0.6918, 0.6045], ["Sc", 0.0085, 0.1541, 0.9433], ["Sc", 0.3337, 0.3367, 0.9395], ["Sc", 0.1719, 0.2328, 0.745], ["Sc", 0.3258, 0.0435, 0.7904], ["Sc", 0.7517, 0.0343, 0.6406], ["Sc", 0.4496, 0.4307, 0.8042], ["Sc", 0.0235, 0.7054, 0.6306], ["Sc", 0.7218, 0.3007, 0.6852], ["B", 0.4417, 0.1831, 0.8917], ["O", 0.9696, 0.0482, 0.7234], ["Sc", 0.3321, 0.5499, 0.696], ["O", 0.9987, 0.9989, 0.9656], ["B", 0.5773, 0.4408, 0.9107], ["O", 0.2696, 0.8178, 0.6426], ["O", 0.185, 0.0645, 0.6679], ["O", 0.3803, 0.0394, 0.8992], ["O", 0.5569, 0.9415, 0.6693], ["O", 0.1909, 0.857, 0.9642], ["O", 0.3305, 0.3497, 0.6488], ["O", 0.6738, 0.6245, 0.7471], ["O", 0.174, 0.3255, 0.966], ["O", 0.9943, 0.5638, 0.6621], ["O", 0.4568, 0.2317, 0.8649], ["B", 0.3774, 0.0625, 0.729], ["O", 0.932, 0.8013, 0.6503], ["O", 0.6691, 0.3328, 0.966], ["O", 0.9541, 0.2233, 0.7515], ["O", 0.3671, 0.9742, 0.7068], ["O", 0.8426, 0.172, 0.605], ["O", 0.4989, 0.2185, 0.6652], ["O", 0.1785, 0.6254, 0.6967], ["O", 0.6818, 0.8539, 0.6066], ["O", 0.1701, 0.2143, 0.9173], ["O", 0.1535, 0.0571, 0.7705], ["O", 0.3937, 0.2235, 0.8171], ["Sc", 0.7891, 0.5805, 0.7761], ["O", 0.3591, 0.5347, 0.8262], ["Sc", 0.8287, 0.4917, 0.9477], ["Sc", 0.1512, 0.1536, 0.6306], ["O", 0.6664, 0.3667, 0.7624], ["O", 0.6617, 0.1696, 0.718], ["O", 0.7273, 0.4746, 0.7045], ["O", 0.4524, 0.6698, 0.6602], ["O", 0.4789, 0.4756, 0.7019], ["Sc", 0.6582, 0.6728, 0.939], ["B", 0.4248, 0.1634, 0.8394], ["B", 0.3135, 0.8292, 0.6144], ["O", 0.4941, 0.8466, 0.9264], ["O", 0.8165, 0.6608, 0.9651], ["O", 0.3678, 0.704, 0.9663], ["O", 0.1615, 0.4793, 0.6574], ["O", 0.4496, 0.9592, 0.606], ["O", 0.853, 0.6729, 0.603], ["Sc", 0.3383, 0.5271, 0.6302], ["O", 0.1571, 0.3424, 0.6063], ["Sc", 0.5192, 0.351, 0.6308], ["O", 0.3443, 0.1705, 0.9649], ["Sc", 0.7381, 0.7236, 0.6299], ["Sc", 0.3533, 0.0079, 0.945], ["Sc", 0.5369, 0.4074, 0.739], ["O", 0.4994, 0.971, 0.9671], ["O", 0.1831, 0.8259, 0.6007], ["O", 0.5237, 0.7669, 0.705], ["O", 0.0005, 0.5079, 0.9652]]}, "structure_after_r2scan": {"lattice_angstrom": [[9.228, 5.328, 0.0], [-9.228, 5.328, 0.0], [0.0, 0.0, 48.028]], "sites_fractional": [["Si", 0.9984, 0.4999, 0.5703], ["Si", 0.1674, 0.8326, 0.5675], ["Si", 0.003, 0.9992, 0.5703], ["Si", 0.1627, 0.3314, 0.5713], ["Si", 0.3313, 0.6692, 0.5698], ["Si", 0.3334, 0.1689, 0.5713], ["Si", 0.5017, 0.5023, 0.5709], ["Si", 0.6707, 0.837, 0.5722], ["Si", 0.4919, 0.993, 0.5722], ["Si", 0.6655, 0.3321, 0.5715], ["Si", 0.8369, 0.6647, 0.5691], ["Si", 0.8335, 0.1637, 0.5712], ["C", 0.1651, 0.6643, 0.5561], ["C", 0.3336, 0.0024, 0.5573], ["C", 0.1676, 0.1688, 0.5576], ["C", 0.3319, 0.5003, 0.559], ["C", 0.5014, 0.833, 0.5582], ["C", 0.5001, 0.3348, 0.5579], ["C", 0.6686, 0.6686, 0.5584], ["C", 0.8349, 0.9996, 0.5577], ["C", 0.6631, 0.1618, 0.5596], ["C", 0.8321, 0.4967, 0.557], ["C", 0.0009, 0.8326, 0.5565], ["C", 0.9984, 0.3327, 0.558], ["Si", 0.166, 0.6656, 0.5175], ["Si", 0.334, 0.0012, 0.5181], ["Si", 0.1669, 0.1674, 0.5184], ["Si", 0.3328, 0.4998, 0.5186], ["Si", 0.5008, 0.8337, 0.5185], ["Si", 0.5, 0.3336, 0.5185], ["Si", 0.667, 0.6672, 0.5185], ["Si", 0.8333, 0.9998, 0.5185], ["Si", 0.6654, 0.1651, 0.5191], ["Si", 0.8329, 0.499, 0.518], ["Si", 0.0001, 0.8333, 0.5176], ["Si", 0.9996, 0.333, 0.5184], ["C", 0.1667, 0.5, 0.5052], ["C", 0.3333, 0.8333, 0.5052], ["C", 0.1667, 1.0, 0.5052], ["C", 0.3333, 0.3333, 0.5052], ["C", 0.5, 0.6667, 0.5052], ["C", 0.5, 0.1667, 0.5052], ["C", 0.6667, 0.5, 0.5052], ["C", 0.8333, 0.8333, 0.5052], ["C", 0.6667, 1.0, 0.5052], ["C", 0.8333, 0.3333, 0.5052], ["C", 0.0, 0.6667, 0.5052], ["C", 0.0, 0.1667, 0.5052], ["Si", 0.1667, 0.5, 0.4657], ["Si", 0.3333, 0.8333, 0.4657], ["Si", 0.1667, 1.0, 0.4657], ["Si", 0.3333, 0.3333, 0.4657], ["Si", 0.5, 0.6667, 0.4657], ["Si", 0.5, 0.1667, 0.4657], ["Si", 0.6667, 0.5, 0.4657], ["Si", 0.8333, 0.8333, 0.4657], ["Si", 0.6667, 1.0, 0.4657], ["Si", 0.8333, 0.3333, 0.4657], ["Si", 0.0, 0.6667, 0.4657], ["Si", 0.0, 0.1667, 0.4657], ["C", 0.1667, 0.6667, 0.4526], ["C", 0.3333, 0.0, 0.4526], ["C", 0.1667, 0.1667, 0.4526], ["C", 0.3333, 0.5, 0.4526], ["C", 0.5, 0.8333, 0.4526], ["C", 0.5, 0.3333, 0.4526], ["C", 0.6667, 0.6667, 0.4526], ["C", 0.8333, 0.0, 0.4526], ["C", 0.6667, 0.1667, 0.4526], ["C", 0.8333, 0.5, 0.4526], ["C", 0.0, 0.8333, 0.4526], ["C", 0.0, 0.3333, 0.4526], ["Si", 0.1667, 0.6667, 0.4133], ["Si", 0.3333, 0.0, 0.4133], ["Si", 0.1667, 0.1667, 0.4133], ["Si", 0.3333, 0.5, 0.4133], ["Si", 0.5, 0.8333, 0.4133], ["Si", 0.5, 0.3333, 0.4133], ["Si", 0.6667, 0.6667, 0.4133], ["Si", 0.8333, 0.0, 0.4133], ["Si", 0.6667, 0.1667, 0.4133], ["Si", 0.8333, 0.5, 0.4133], ["Si", 0.0, 0.8333, 0.4133], ["Si", 0.0, 0.3333, 0.4133], ["C", 1.0, 0.5, 0.4003], ["C", 0.1667, 0.8333, 0.4003], ["C", 0.0, 0.0, 0.4003], ["C", 0.1667, 0.3333, 0.4003], ["C", 0.3333, 0.6667, 0.4003], ["C", 0.3333, 0.1667, 0.4003], ["C", 0.5, 0.5, 0.4003], ["C", 0.6667, 0.8333, 0.4003], ["C", 0.5, 1.0, 0.4003], ["C", 0.6667, 0.3333, 0.4003], ["C", 0.8333, 0.6667, 0.4003], ["C", 0.8333, 0.1667, 0.4003], ["Si", 1.0, 0.5, 0.3609], ["Si", 0.1667, 0.8333, 0.3609], ["Si", 0.0, 0.0, 0.3609], ["Si", 0.1667, 0.3333, 0.3609], ["Si", 0.3333, 0.6667, 0.3609], ["Si", 0.3333, 0.1667, 0.3609], ["Si", 0.5, 0.5, 0.3609], ["Si", 0.6667, 0.8333, 0.3609], ["Si", 0.5, 1.0, 0.3609], ["Si", 0.6667, 0.3333, 0.3609], ["Si", 0.8333, 0.6667, 0.3609], ["Si", 0.8333, 0.1667, 0.3609], ["C", 0.1667, 0.6667, 0.3478], ["C", 0.3333, 0.0, 0.3478], ["C", 0.1667, 0.1667, 0.3478], ["C", 0.3333, 0.5, 0.3478], ["C", 0.5, 0.8333, 0.3478], ["C", 0.5, 0.3333, 0.3478], ["C", 0.6667, 0.6667, 0.3478], ["C", 0.8333, 0.0, 0.3478], ["C", 0.6667, 0.1667, 0.3478], ["C", 0.8333, 0.5, 0.3478], ["C", 0.0, 0.8333, 0.3478], ["C", 0.0, 0.3333, 0.3478], ["H", 0.1667, 0.6667, 0.3255], ["H", 0.3333, 0.0, 0.3255], ["H", 0.1667, 0.1667, 0.3255], ["H", 0.3333, 0.5, 0.3255], ["H", 0.5, 0.8333, 0.3255], ["H", 0.5, 0.3333, 0.3255], ["H", 0.6667, 0.6667, 0.3255], ["H", 0.8333, 0.0, 0.3255], ["H", 0.6667, 0.1667, 0.3255], ["H", 0.8333, 0.5, 0.3255], ["H", 0.0, 0.8333, 0.3255], ["H", 0.0, 0.3333, 0.3255], ["Si", 0.0017, 0.5005, 0.9992], ["Si", 0.1674, 0.8338, 0.9987], ["Si", 0.9982, 0.9979, 0.9994], ["Si", 0.1662, 0.3326, 0.0004], ["Si", 0.3356, 0.6701, 0.0001], ["Si", 0.3333, 0.1677, 0.0003], ["Si", 0.4989, 0.5006, 0.0001], ["Si", 0.6614, 0.8333, 0.001], ["Si", 0.5017, 0.9966, 0.0018], ["Si", 0.6646, 0.331, 0.0001], ["Si", 0.8305, 0.6665, 0.9999], ["Si", 0.8353, 0.1676, 0.9982], ["C", 0.1675, 0.6679, 0.0122], ["C", 0.3345, 0.0007, 0.0126], ["C", 0.1659, 0.1651, 0.0131], ["C", 0.3325, 0.501, 0.0127], ["C", 0.4991, 0.8326, 0.0151], ["C", 0.4992, 0.3338, 0.013], ["C", 0.6656, 0.6679, 0.0129], ["C", 0.8314, 0.9989, 0.0125], ["C", 0.6675, 0.1657, 0.0125], ["C", 0.8328, 0.5001, 0.0127], ["C", 0.9997, 0.8318, 0.0121], ["C", 0.0002, 0.3338, 0.0127], ["Si", 0.1667, 0.6668, 0.0519], ["Si", 0.3333, 0.0001, 0.0523], ["Si", 0.1665, 0.1662, 0.0523], ["Si", 0.3329, 0.5002, 0.0522], ["Si", 0.4999, 0.8332, 0.0533], ["Si", 0.4997, 0.3334, 0.0523], ["Si", 0.6666, 0.667, 0.0524], ["Si", 0.8328, 0.9999, 0.052], ["Si", 0.6673, 0.1665, 0.0521], ["Si", 0.8334, 0.5001, 0.0521], ["Si", 0.9999, 0.8327, 0.0519], ["Si", 0.9998, 0.3333, 0.052], ["C", 0.1667, 0.5, 0.0654], ["C", 0.3333, 0.8333, 0.0654], ["C", 0.1667, 1.0, 0.0654], ["C", 0.3333, 0.3333, 0.0654], ["C", 0.5, 0.6667, 0.0654], ["C", 0.5, 0.1667, 0.0654], ["C", 0.6667, 0.5, 0.0654], ["C", 0.8333, 0.8333, 0.0654], ["C", 0.6667, 1.0, 0.0654], ["C", 0.8333, 0.3333, 0.0654], ["C", 0.0, 0.6667, 0.0654], ["C", 0.0, 0.1667, 0.0654], ["Si", 0.1667, 0.5, 0.1048], ["Si", 0.3333, 0.8333, 0.1048], ["Si", 0.1667, 1.0, 0.1048], ["Si", 0.3333, 0.3333, 0.1048], ["Si", 0.5, 0.6667, 0.1048], ["Si", 0.5, 0.1667, 0.1048], ["Si", 0.6667, 0.5, 0.1048], ["Si", 0.8333, 0.8333, 0.1048], ["Si", 0.6667, 1.0, 0.1048], ["Si", 0.8333, 0.3333, 0.1048], ["Si", 0.0, 0.6667, 0.1048], ["Si", 0.0, 0.1667, 0.1048], ["C", 0.1667, 0.6667, 0.118], ["C", 0.3333, 0.0, 0.118], ["C", 0.1667, 0.1667, 0.118], ["C", 0.3333, 0.5, 0.118], ["C", 0.5, 0.8333, 0.118], ["C", 0.5, 0.3333, 0.118], ["C", 0.6667, 0.6667, 0.118], ["C", 0.8333, 0.0, 0.118], ["C", 0.6667, 0.1667, 0.118], ["C", 0.8333, 0.5, 0.118], ["C", 0.0, 0.8333, 0.118], ["C", 0.0, 0.3333, 0.118], ["Si", 0.1667, 0.6667, 0.1573], ["Si", 0.3333, 0.0, 0.1573], ["Si", 0.1667, 0.1667, 0.1573], ["Si", 0.3333, 0.5, 0.1573], ["Si", 0.5, 0.8333, 0.1573], ["Si", 0.5, 0.3333, 0.1573], ["Si", 0.6667, 0.6667, 0.1573], ["Si", 0.8333, 0.0, 0.1573], ["Si", 0.6667, 0.1667, 0.1573], ["Si", 0.8333, 0.5, 0.1573], ["Si", 0.0, 0.8333, 0.1573], ["Si", 0.0, 0.3333, 0.1573], ["C", 1.0, 0.5, 0.1703], ["C", 0.1667, 0.8333, 0.1703], ["C", 0.0, 0.0, 0.1703], ["C", 0.1667, 0.3333, 0.1703], ["C", 0.3333, 0.6667, 0.1703], ["C", 0.3333, 0.1667, 0.1703], ["C", 0.5, 0.5, 0.1703], ["C", 0.6667, 0.8333, 0.1703], ["C", 0.5, 1.0, 0.1703], ["C", 0.6667, 0.3333, 0.1703], ["C", 0.8333, 0.6667, 0.1703], ["C", 0.8333, 0.1667, 0.1703], ["Si", 1.0, 0.5, 0.2097], ["Si", 0.1667, 0.8333, 0.2097], ["Si", 0.0, 0.0, 0.2097], ["Si", 0.1667, 0.3333, 0.2097], ["Si", 0.3333, 0.6667, 0.2097], ["Si", 0.3333, 0.1667, 0.2097], ["Si", 0.5, 0.5, 0.2097], ["Si", 0.6667, 0.8333, 0.2097], ["Si", 0.5, 1.0, 0.2097], ["Si", 0.6667, 0.3333, 0.2097], ["Si", 0.8333, 0.6667, 0.2097], ["Si", 0.8333, 0.1667, 0.2097], ["C", 0.1667, 0.6667, 0.2228], ["C", 0.3333, 0.0, 0.2228], ["C", 0.1667, 0.1667, 0.2228], ["C", 0.3333, 0.5, 0.2228], ["C", 0.5, 0.8333, 0.2228], ["C", 0.5, 0.3333, 0.2228], ["C", 0.6667, 0.6667, 0.2228], ["C", 0.8333, 0.0, 0.2228], ["C", 0.6667, 0.1667, 0.2228], ["C", 0.8333, 0.5, 0.2228], ["C", 0.0, 0.8333, 0.2228], ["C", 0.0, 0.3333, 0.2228], ["H", 0.1667, 0.6667, 0.2451], ["H", 0.3333, 0.0, 0.2451], ["H", 0.1667, 0.1667, 0.2451], ["H", 0.3333, 0.5, 0.2451], ["H", 0.5, 0.8333, 0.2451], ["H", 0.5, 0.3333, 0.2451], ["H", 0.6667, 0.6667, 0.2451], ["H", 0.8333, 0.0, 0.2451], ["H", 0.6667, 0.1667, 0.2451], ["H", 0.8333, 0.5, 0.2451], ["H", 0.0, 0.8333, 0.2451], ["H", 0.0, 0.3333, 0.2451], ["O", 0.9119, 0.3736, 0.7075], ["O", 0.9413, 0.5337, 0.7518], ["B", 0.1158, 0.546, 0.6726], ["Sc", 0.3853, 0.9824, 0.6661], ["O", 0.3689, 0.3541, 0.7664], ["B", 0.0665, 0.8901, 0.7812], ["O", 0.4978, 0.5031, 0.9661], ["Sc", 0.8168, 0.8091, 0.74], ["O", 0.4934, 0.2766, 0.9127], ["O", 0.3596, 0.163, 0.7259], ["O", 0.7964, 0.2182, 0.6539], ["Sc", 0.3356, 0.2451, 0.6862], ["O", 0.4082, 0.0057, 0.7555], ["O", 0.6593, 0.3331, 0.605], ["O", 0.9614, 0.0848, 0.6531], ["O", 0.8482, 0.1703, 0.9646], ["O", 0.0184, 0.999, 0.6036], ["O", 0.3353, 0.1799, 0.6056], ["O", 0.9255, 0.8017, 0.7732], ["Sc", 0.4141, 0.897, 0.8731], ["O", 0.7487, 0.9668, 0.7395], ["O", 0.5979, 0.9299, 0.8826], ["O", 0.649, 0.5165, 0.8065], ["O", 0.9989, 0.5043, 0.6049], ["O", 0.4893, 0.4952, 0.9129], ["B", 0.5602, 0.7841, 0.6752], ["O", 0.7163, 0.5112, 0.9147], ["B", 0.3418, 0.5997, 0.8436], ["Sc", 0.9693, 0.3405, 0.6309], ["Sc", 0.9755, 0.9367, 0.6787], ["O", 0.7001, 0.8234, 0.913], ["O", 0.3217, 0.6889, 0.8573], ["O", 0.4054, 0.0065, 0.8378], ["B", 0.4913, 0.8241, 0.9562], ["O", 0.503, 0.5123, 0.6056], ["O", 0.2162, 0.3144, 0.7097], ["O", 0.1381, 0.8413, 0.7976], ["Sc", 0.6808, 0.6001, 0.6894], ["Sc", 0.8303, 0.3111, 0.7447], ["O", 0.6244, 0.8204, 0.9664], ["O", 0.7093, 0.8181, 0.6665], ["Sc", 0.959, 0.5777, 0.7118], ["Sc", 0.5608, 0.9439, 0.7183], ["O", 0.6558, 0.525, 0.6512], ["B", 0.8942, 0.0744, 0.7377], ["B", 0.6039, 0.8655, 0.9075], ["O", 0.8908, 0.7528, 0.7067], ["O", 0.3218, 0.6845, 0.6046], ["Sc", 0.0026, 0.1522, 0.9436], ["Sc", 0.3276, 0.3315, 0.94], ["Sc", 0.1789, 0.2112, 0.7455], ["Sc", 0.3223, 0.0175, 0.792], ["Sc", 0.7575, 0.0213, 0.6406], ["Sc", 0.4491, 0.4088, 0.8057], ["Sc", 0.0223, 0.6907, 0.63], ["Sc", 0.7224, 0.2842, 0.6854], ["B", 0.4374, 0.1715, 0.8926], ["O", 0.9807, 0.029, 0.724], ["Sc", 0.333, 0.529, 0.6952], ["O", 0.9968, 0.9993, 0.9658], ["B", 0.5717, 0.432, 0.9109], ["O", 0.2723, 0.8065, 0.643], ["O", 0.1935, 0.0461, 0.6676], ["O", 0.374, 0.0283, 0.9006], ["O", 0.5586, 0.9255, 0.6721], ["O", 0.1847, 0.8515, 0.9646], ["O", 0.33, 0.3393, 0.6498], ["O", 0.6767, 0.6037, 0.748], ["O", 0.1691, 0.3221, 0.9663], ["O", 0.9968, 0.5515, 0.6626], ["O", 0.4542, 0.2167, 0.8655], ["B", 0.3779, 0.0439, 0.7303], ["O", 0.9308, 0.7846, 0.6506], ["O", 0.666, 0.331, 0.9662], ["O", 0.9588, 0.203, 0.7514], ["O", 0.3706, 0.957, 0.7079], ["O", 0.8446, 0.1641, 0.6053], ["O", 0.5008, 0.2052, 0.6657], ["O", 0.1807, 0.6075, 0.6972], ["O", 0.6834, 0.846, 0.6068], ["O", 0.165, 0.2134, 0.9174], ["O", 0.1522, 0.0351, 0.7728], ["O", 0.3928, 0.1997, 0.8178], ["Sc", 0.7911, 0.5586, 0.7768], ["O", 0.3589, 0.5125, 0.8288], ["Sc", 0.8261, 0.4876, 0.9479], ["Sc", 0.1524, 0.1431, 0.6304], ["O", 0.6702, 0.3467, 0.7625], ["O", 0.662, 0.1531, 0.7182], ["O", 0.7296, 0.4579, 0.7047], ["O", 0.4531, 0.6558, 0.6598], ["O", 0.4812, 0.4559, 0.7023], ["Sc", 0.6525, 0.6633, 0.9398], ["B", 0.4186, 0.1404, 0.841], ["B", 0.3144, 0.8209, 0.6146], ["O", 0.4905, 0.8395, 0.926], ["O", 0.8128, 0.6564, 0.9652], ["O", 0.3634, 0.7004, 0.9664], ["O", 0.1619, 0.4653, 0.6573], ["O", 0.45, 0.9527, 0.6062], ["O", 0.8533, 0.6657, 0.603], ["Sc", 0.337, 0.5158, 0.6294], ["O", 0.1571, 0.3338, 0.6066], ["Sc", 0.519, 0.3387, 0.6305], ["O", 0.3401, 0.1679, 0.9653], ["Sc", 0.7345, 0.709, 0.6297], ["Sc", 0.3467, 0.0037, 0.9461], ["Sc", 0.5398, 0.3883, 0.7396], ["O", 0.4954, 0.9672, 0.967], ["O", 0.1829, 0.8204, 0.6014], ["O", 0.5305, 0.7404, 0.705], ["O", 0.9979, 0.5056, 0.9654]]}, "definitions": "The barrier for holes is the channel's valence edge less the insulator's, and that for electrons is the insulator's conduction edge less the channel's. By our own rule, the glass's valence edge passes over one filled level for every 20 anions, which in oxides usually puts it 0.2 to 0.7 eV under the highest, and with nitrogen can put it further. Its conduction edge passes over up to as many empty levels that are spread over fewer than ten atoms.", "run_times": ["r²SCAN and HSE06 on the channel's crystal (8 atoms): 8 s on 16 vCPUs (Intel Xeon).", "melt, quench and vibrations of the glass with PET-MAD, 6 runs (115 atoms): 2,569 to 2,787 s each on 4 vCPUs (AMD EPYC).", "r²SCAN relaxation of the glass in the DFT code, 6 runs (115 atoms): 345 to 690 s each on 16 vCPUs (Intel Xeon).", "levels of the glass in the DFT code, once with HSE06 and twice with dielectric-dependent PBE0, 6 runs (115 atoms): 360 to 663 s each on 16 vCPUs (Intel Xeon).", "melt and quench of the insulator on the channel with PET-MAD, 10 runs (280 atoms): 1,149 to 1,436 s each on 16 vCPUs (AMD EPYC).", "r²SCAN relaxation of the stack in the DFT code, 10 runs (376 atoms): 237 to 563 s each on 16 vCPUs (Intel Xeon)."]}